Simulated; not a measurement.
{"formula": "Mn5GaS8", "space_group": "F-43m", "property": "Bader charges", "method": {"name": "r²SCAN, with Bader's analysis of the density", "program": "our DFT code", "known_error": "In our tests on over 100 crystals, our DFT code's and VASP's mean charges of an element differed by 0.01 e in the median, and by about 0.3 e at most, in perchlorates, where our DFT code's match a calculation with all the electrons."}, "notes": ["Sites are numbered by element in the order of the structure's list, and are given only where an element's atoms differ by 0.05 e or more.", "A Bader charge is not an oxidation state: in a salt it's usually smaller, and in an alloy it also counts how the atoms share the space.", "Our own script averages the atoms' charges, and gives any maximum of the density on a bond between two like atoms of a non-metal or metalloid to those atoms.", "Electrons between the atoms, as in an electride, count as an atom's unless the density has a maximum there.", "The remaining notes are on the crystal's structure and ground state.", "Without a U, r²SCAN can turn an insulating sulfide or selenide with moments into a metal, as r²SCAN did GaV₄S₈ in our tests, though most such metals had no gap in HSE06 either.", "r²SCAN can give a metal moments that are too large, or that the real one lacks, and can choose the wrong order.", "r²SCAN's large moments on Mn made several metals' volumes over 5% too large in our tests."], "caution": "The crystal's structure or ground state is in some doubt; see the notes after the results.", "structure": {"cell": {"a": 10.184}, "sites": [["Mn", "4a", 0, 0, 0], ["Mn", "16e", 0.628, 0.628, 0.628], ["Ga", "4c", 0.25, 0.25, 0.25], ["S", "16e", 0.3818, 0.3818, 0.3818], ["S", "16e", 0.8668, 0.8668, 0.8668]], "relaxed_in": "r²SCAN", "starting_structure": "a calculated one from the Alexandria database"}, "values": {"mean_charges_e": {"Mn": 1.31, "Ga": 1.3, "S": -0.98}, "charges_of_unlike_sites_e": {"Mn1": 1.19, "Mn2": 1.34, "S1": -0.95, "S2": -1.02}, "mean_basin_volumes_Å3": {"Mn": 10.9, "Ga": 13.4, "S": 24.5}}, "ground_state": {"method": "r²SCAN", "program": "our DFT code", "energy_above_hull_meV_per_atom": 32, "magnetic_order": "ferrimagnetic"}, "notes_on_the_results": {"notes": ["The remaining notes are on the crystal's structure and ground state.", "The Mn ions lie on a symmetry axis and, by a rough count from the net moment, may have their d level partly filled, and no run started from a Jahn–Teller distortion that alternates from ion to ion. So r²SCAN could have missed a gap that needs such a distortion, or an order of the orbitals or charges."]}, "run_times": {"this_property": ["Our DFT code, r²SCAN single point with Bader charges (14 atoms, 7×7×7 k-mesh, spin-polarised): 74 s on 4 vCPUs (AMD EPYC)."]}}